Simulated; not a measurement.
{"formula": "Ba2Ca2Bi2S", "space_group": "I4/mmm", "property": "large polarons", "method": {"name": "r²SCAN+rVV10, by Fröhlich's model and Feynman's solution of it, from the band masses, the Born charges and the vibrations at Γ, with the response to a field in r²SCAN", "program": "dft", "known_error": "In our tests on six simple semiconductors and halides, the electrons' coupling lay within 20% of the value that follows from measurements in five (listed by Devreese, arXiv:cond-mat/0004497) and was half of it in CuCl (whose measured phonon we took from memory), and holes, edges of d or f bands and compounds of Pb, Bi or Po weren't tested."}, "notes": ["Spin–orbit coupling is left out. Where the edge is made of the p, d or f levels of Bi, it can change a mass severalfold, and the other values change with the mass.", "Masses are in electron masses, at the polar phonons' energy from each band edge, and α is the Fröhlich coupling. The model leaves out short-range forces, which can trap a carrier whatever its α.", "Here k is in the reciprocal vectors of the cell that is given.", "The remaining notes are on the crystal's structure and ground state.", "The ground state's two gaps alone don't show whether spin–orbit coupling has inverted the bands.", "Without spin–orbit coupling, the gap in r²SCAN+rVV10 of a compound of Pb, Bi or Po can be far wider than the real one, as it is in PbTe and Bi₂Te₃.", "With spin–orbit coupling a gap in r²SCAN+rVV10 is usually too narrow, unless the bands are inverted, so it needn't be nearer the real one than the gap without."], "caution": "Some of these results are doubtful; see the notes after them.", "structure": {"cell": {"a": 5.262, "c": 18.176}, "sites": [["Ba", "4e", 0, 0, 0.173], ["Ca", "4c", 0, 0.5, 0], ["Bi", "4e", 0, 0, 0.373], ["S", "2a", 0, 0, 0]], "relaxed_in": "r²SCAN+rVV10", "starting_structure": "a calculated one from the Alexandria database"}, "values": {"electron_frohlich_coupling": 0.952, "electron_polaron_binding_meV": 16, "electron_polaron_mass_m_e": 0.27, "hole_frohlich_coupling": null, "hole_polaron_binding_meV": null, "hole_polaron_mass_m_e": null, "mean_longitudinal_polar_phonon_meV": 16}, "ground_state": {"method": "r²SCAN+rVV10", "program": "dft", "energy_above_hull_meV_per_atom": 0, "magnetic_order": "none"}, "notes_on_the_results": {"notes": ["ε∞ is 9.41 and ε₀ is 23.8, and 1/ε∞ − 1/ε₀, as a mean over directions, is 0.0636. The longitudinal polar modes that screen most lie between 8 and 26 meV. One mean stands for them only roughly.", "Electrons, at the zone-boundary point k = (0, 0, 1): the conductivity mass is 0.22, and α uses ⟨√m⟩² = 0.25. Summed over the polar modes, α is 0.95, and with a mean phonon of 16 meV the length √(ħ/2mω) is 30.4 Å. The polaron is bound by 15.6 meV, and its mass is 0.27. With the band's anisotropy, the coupling is taken to add to the polaron's mass as α = 1.15 would in a round band. By direction and band, the masses run from about 0.15 to 1.0 or more, so one mass stands for them only roughly.", "Holes, at the zone-boundary point k = (0, 0, 1): the conductivity mass is 0.29, and α uses ⟨√m⟩² = 0.35, over 2 bands. Summed over the polar modes, α is 1.11, and with a mean phonon of 16 meV the length √(ħ/2mω) is 25.8 Å. The polaron is bound by 18.3 meV, and its mass is 0.39. With the band's anisotropy, the coupling is taken to add to the polaron's mass as α = 1.52 would in a round band. By direction and band, the masses run from about 0.10 to 4.0 or more, so one mass stands for them only roughly. None of these numbers for the holes counts as a value, since in r²SCAN+rVV10 another valley, or a flat stretch of the band, lies within 0.05 eV of their edge, and the model leaves that out.", "With so narrow a calculated gap, ε∞ and a light band's mass can be far off, and the polarons' values with them.", "Spin–orbit coupling more than halves the gap in r²SCAN+rVV10, so these values, which leave it out, may be far off."]}, "run_times": {"this_property": ["r²SCAN+rVV10 finite-difference Γ-point phonons with their ground state (7 atoms, 147 k-points): 2.6 min on 16 vCPUs (AMD EPYC).", "r²SCAN DFPT permittivity and Born charges with their ground state (7 atoms, 147 k-points, 1,872-point k-mesh for the field's response in a reduced basis): 16 min on 16 vCPUs (AMD EPYC).", "r²SCAN+rVV10 single point with band energies, 3 runs (7 atoms, 100 k-points): from 15 s (bands at 7 k-points) to 27 s (bands at 49 k-points) on 4 vCPUs (AMD EPYC), summing to 58 s.", "Together these used 5.1 vCPU-hours."]}}